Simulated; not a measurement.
{"title": "Selective deposition: a molecule's loss from a full layer of BuSH [butanethiol] on amorphous HfO₂ with 6.7 OH per nm², by H₂ [hydrogen]", "notation": "A star marks what is bound to the surface. Where an atom or a bond is called the face's, it may be the layer's.", "scope": "Only a few sorts of loss were searched, and “the by-product” is whatever leaves the layer. No other isomer of what leaves was searched.", "series": [{"series": "Selective deposition: a molecule's loss from a layer of BuSH [butanethiol] on each surface, by H₂ [hydrogen]", "what_changes": "the surface"}, {"series": "Selective deposition: a molecule's loss from a layer of each inhibitor on amorphous HfO₂ with 6.7 OH per nm², by H₂ [hydrogen]", "what_changes": "the inhibitor"}, {"series": "Selective deposition: a molecule's loss from a layer of BuSH [butanethiol] on amorphous HfO₂ with 6.7 OH per nm², by each co-reactant", "what_changes": "the co-reactant"}], "method": {"slab": "The slab was cut from a glass that the learned potential PET-MAD-S 1.6 quenched from the melt, and that r²SCAN+rVV10 relaxed to zero stress. Its lower part is held, and carries three split water molecules. That potential placed the water, and annealed the slab, and r²SCAN+rVV10 then chose among several forms. It carries a layer of C₄H₉S from BuSH, held by S–Hf bonds, in place of some of the face's OH (BuSH + OH* → C₄H₉S* + H₂O), with 4 in the cell, or 3.3 per nm². Learned potentials proposed that packing, and it's full by our own criterion. For each sort of loss up to three molecules were tried, from the half that the potential finds better held (or the nearest pairs, for a disulfide), and the easiest is given. A weaker one may go sooner, and the last ones later. For this record DFT relaxed all but the 49 held atoms of the slab's 153 (Hf₂₈C₁₆H₄₆S₄O₅₉), in a periodic cell of 11.05 by 10.82 Å at 92° (1.19 nm²) that is 32.5 Å high.", "dft": "Plane-wave PAW DFT, with a cutoff of 540 eV (around which the plane waves fade out), the Γ point alone, Gaussian smearing of 0.01 eV and a dipole correction. Each gas is one molecule in a box, at the same cutoff. Structures were converged on r²SCAN+rVV10's own forces, to 0.03 eV/Å unless a doubt says otherwise, by our optimiser, in which a learned potential only chooses the next point. Each energy is then a single point with a search for lower electronic states, magnetic ones included. The values in HSE06-D3(BJ), optB88-vdW, rev-vdW-DF2 and ωB97M-V are such single points on r²SCAN+rVV10's structures, and not those methods' own minima or saddles.", "search_for_poses": "The bound state is the lowest unreacted one that the searches for reactions met, so only places near the reacting sites were tried.", "search_for_reactions": "The sorts of reaction were chosen by rule, from the molecule's groups and the face's sites. Each was searched with the potential PET-MAD (PET-MAD-S 1.6, learned from r²SCAN without spin), with D3(BJ) added, from many docked starts at a few sites of each kind, by climbing from half-made bonds and by driving them. DFT followed the likeliest paths of the likeliest sorts, going by their tops and by how firmly their products are held. A product is its own path's, and a lower one may lie at another site. A saddle has a negative curvature in DFT, and was followed down on both sides. No barrier was searched for between the gas, the bound state and a path's own start. A lower path, or another reaction altogether, may exist.", "warnings": "The optimiser's points go through the program's interface for dynamics, which can warn of a trajectory's energy whenever the search jumps to an unrelated structure. A real change of electronic state at a given structure shows against its single point, and is then listed as a doubt.", "states": "All of these are r²SCAN+rVV10's, unless a key names another method. An atom's number is its place in the cell, and a bonded neighbour is any atom within about 1.3 times the sum of the covalent radii, which at a saddle can be a mere contact. Energies count from the surface before the step, with any arriving gas far away. An imaginary wavenumber is from DFT's curvature along a direction that the optimiser's model gave, so its size is a lower limit. A slab's gap and edges are those of the whole thin slab at its k-points, surface states and underside included, so they aren't the material's own. Where a molecule has no bound empty level, its LUMO is a state of its box. The dipole is the whole cell's, and is positive where its positive end is on top. Lists of vibrations hold the other atoms still, and so can give a smaller imaginary one. Positions are those of the molecule and the atoms that hold it, with the vacuum along +z."}, "known_errors": ["This method's transition states missed our check against measurements: r²SCAN+rVV10 put 18 of 19, mostly of small molecules on silicon and metals, lower against the gas than experiments do, and was off by 0.38 eV on average (76% of their mean size, or 3.7 decades in a rate at 250 °C), and rev-vdW-DF2 by 0.30 eV (59%). A second check judged r²SCAN+rVV10's mean errors by pass marks that we fixed beforehand. Its measurements are mostly of small molecules, and its desorptions mostly of weakly bound ones, near 200 K. The 55 free-energy barriers to desorption from metals were 22% off, mostly too high, which passes, but is no better than guessing one value for all (rev-vdW-DF2 was 30% off, mostly too low, and misses). Without Au and Ag r²SCAN+rVV10's error is 32%, which would miss. The 31 on bare oxides and graphite were 18% off, which passes (rev-vdW-DF2 was 29% off, and misses). The 20 prefactors of desorption were 1.5 decades off, mostly too high, which only just passes, but is no better than guessing one value for all. The 16 free-energy barriers to a first reaction on metals were 26% off, mostly too low, which misses (rev-vdW-DF2 was 26% off, mostly too low, and misses). The 14 free-energy barriers to a layer's decomposition on metals were 51% off, mostly too high, which misses, and is no better than guessing one value for all (rev-vdW-DF2 was 50% off, and misses). The worst was four times too high, in a perfect layer that left its fragments no free site, and 3 more layers gave no value. The 10 chances that a precursor reacts at a collision were 4.2 decades off, too high in 8, which misses, and is no better than guessing one value for all (rev-vdW-DF2 was 4.0 decades off, too high in 8, and misses). About half of those references are our estimates from the dose that saturates a face, whereas the calculation is for its best site. The 12 chances that H₂ or CH₄ reacts at a collision with a metal were 1.6 decades off, too high in 12, which passes (rev-vdW-DF2 was 1.0 decades off, too high in 10, and passes). The 43 full layers' densities were 27% off, which misses. On metals the outcome was right for 42 of 43 molecules that react on heating, and 18 of 27 that leave whole, which misses. Another 5 of its slowest cases hadn't ended. No rate was checked for a precursor of Mo, Ru or Hf, on a native oxide, or for any precursor on a layer.", "Outside the rates, energies are electronic ones, extrapolated to no smearing, with no zero-point, thermal or entropy terms and no spin–orbit coupling. They hold for this slab and coverage, and the slab's size wasn't varied for this case.", "The layer is one small, perfect patch, and its neighbours' rearranging adds noise to every energy. A molecule beside a gap, a step or an earlier loss may go much sooner. One that has made further bonds to the face or to its neighbours, which this layer leaves out, may go much later.", "These are calculated steps on ideal slabs, and no forecast of whether or where a film grows, even where the methods agree. A rule that we built on such steps called 22 of 50 published cases of selective deposition rightly (44%), where always saying “no selectivity” gets 25."], "doubts": ["This is one patch of 1.2 nm² of one glass, whose sites differ from each other and from other patches'.", "Some of these results are doubtful; see the notes after them."], "binding": {"value": {"quantity": "adsorption energy, which is negative where it binds. With its sign turned it's the barrier to desorption, if none lies in the way of adsorption", "eV": {"r²SCAN+rVV10": -0.02, "HSE06-D3(BJ)": -0.02, "optB88-vdW": -0.04, "rev-vdW-DF2": -0.03, "ωB97M-V": -0.05}, "agreement": "The slab's 5 methods with dispersion agree on the sign, and span 0.03 eV."}, "held_by": "no bond or hydrogen bond, going by distances", "shortest_distances_Å": {"its H to the face's Hf": 3.21}, "states": {"the surface alone": {"bonded_neighbours_Å": {"Hf60": "O63 2.09, O53 2.10, O41 2.10, O50 2.12, O76 2.12, O75 2.13, O57 2.25"}, "bader_charges_e": {"Hf60": 2.67}, "gap_eV": {"r²SCAN+rVV10": 3.86, "HSE06-D3(BJ)": 4.75}, "band_edges_from_the_vacuum_eV": {"r²SCAN+rVV10": {"highest_filled": -5.7, "lowest_empty": -1.84}, "HSE06-D3(BJ)": {"highest_filled": -6.2, "lowest_empty": -1.45}}, "dipole_e_Å": 0.22}, "the free molecule": {"bonded_neighbours_Å": {"H154": "H155 0.74", "H155": "H154 0.74"}, "bader_charges_e": {"H154": 0.0, "H155": 0.0}, "homo_lumo_gap_eV": {"r²SCAN+rVV10": 10.91, "HSE06-D3(BJ)": 11.49}}, "the bound molecule": {"bonded_neighbours_Å": {"Hf60": "O63 2.09, O53 2.10, O41 2.10, O50 2.12, O76 2.12, O75 2.13, O57 2.25", "H154": "H155 0.75", "H155": "H154 0.75"}, "bader_charges_e": {"Hf60": 2.67, "H154": -0.03, "H155": 0.01, "sum over the atoms from the gas": -0.01}, "gap_eV": {"r²SCAN+rVV10": 3.93, "HSE06-D3(BJ)": 4.82}, "dipole_e_Å": 0.26}}, "vibrations": {"method": "r²SCAN+rVV10, harmonic, with imaginary wavenumbers written as negative", "moving_atoms": "H2", "zero_point_energy_less_the_reactants_eV": 0.05, "wavenumbers_per_cm": [4360, 308, 251, 191, 138, 57]}, "positions_Å": "O41 9.97 0.19 12.26; O50 12.05 1.50 12.36; O53 11.02 3.14 14.24; O57 11.77 -0.92 13.71; Hf60 10.78 1.07 13.99; O63 8.84 1.79 14.28; O75 12.62 1.16 15.06; O76 9.87 -0.29 15.35; H154 9.97 2.41 16.79; H155 10.39 1.98 17.22"}, "reactions": [{"sort": "the group's replacement by the co-reactant", "equation": "C₄H₉S* + H₂ → BuSH + H*", "reacting_bonds": {"where_the_path's_search_began": "at a Hf atom bonded to five O and one S, for the second molecule that was tried", "bonds_to_form": ["H155–S130", "H154–Hf73"], "bonds_to_break": ["H154–H155"], "bonds_free_to_break_or_stay": ["S130–Hf73", "S130–Hf74"]}, "outcome": "One saddle was found on the path.", "values": [{"quantity": "barrier, from the bound molecule to the highest saddle", "eV": {"r²SCAN+rVV10": 1.86, "HSE06-D3(BJ)": 1.83, "optB88-vdW": 1.89, "rev-vdW-DF2": 1.85, "ωB97M-V": 1.91}, "agreement": "The slab's 5 methods with dispersion span 0.08 eV, or 4% of r²SCAN+rVV10's value."}, {"quantity": "energy of the highest saddle, from the reactants apart", "eV": {"r²SCAN+rVV10": 1.83, "HSE06-D3(BJ)": 1.81, "optB88-vdW": 1.84, "rev-vdW-DF2": 1.82, "ωB97M-V": 1.86}, "agreement": "The slab's 5 methods with dispersion agree on the sign, and span 0.05 eV, or 3% of r²SCAN+rVV10's value."}, {"quantity": "reaction energy with all the products on the surface, from the reactants apart", "eV": {"r²SCAN+rVV10": 1.66, "HSE06-D3(BJ)": 1.64, "optB88-vdW": 1.67, "rev-vdW-DF2": 1.66, "ωB97M-V": 1.68}, "agreement": "The slab's 5 methods with dispersion agree on the sign, and span 0.04 eV, or 2% of r²SCAN+rVV10's value."}, {"quantity": "reaction energy with the by-product in the gas, from the reactants apart", "eV": {"r²SCAN+rVV10": 2.24, "HSE06-D3(BJ)": 2.36, "optB88-vdW": 2.38, "rev-vdW-DF2": 2.15, "ωB97M-V": 2.24}, "agreement": "The slab's 5 methods with dispersion agree on the sign, and span 0.23 eV, or 10% of r²SCAN+rVV10's value."}, {"quantity": "desorption energy of the by-product, which includes the surface's relaxation afterwards, with no barrier searched for", "eV": {"r²SCAN+rVV10": 0.58, "HSE06-D3(BJ)": 0.72, "optB88-vdW": 0.71, "rev-vdW-DF2": 0.48, "ωB97M-V": 0.57}, "agreement": "The slab's 5 methods with dispersion agree on the sign, and span 0.24 eV, or 41% of r²SCAN+rVV10's value."}], "states": [{"state": "the path's start", "is": "a minimum", "energy_eV": -0.02, "lengths_Å": {"H155–S130": 3.92, "H154–Hf73": 3.41, "H154–H155": 0.75, "S130–Hf73": 2.54, "S130–Hf74": 2.83}, "bonded_neighbours_Å": {"Hf73": "O59 1.96, O63 2.01, O76 2.08, O66 2.19, O67 2.41, S130 2.54", "Hf74": "O51 1.99, O58 2.07, O66 2.08, O72 2.20, O94 2.22, S116 2.73, S130 2.83", "S130": "C129 1.83, Hf73 2.54, Hf74 2.83", "H154": "H155 0.75", "H155": "H154 0.75"}, "bader_charges_e": {"Hf73": 2.59, "Hf74": 2.65, "S130": -0.71, "H154": -0.03, "H155": 0.01, "sum over the atoms from the gas": -0.01}, "gap_eV": {"r²SCAN+rVV10": 3.93, "HSE06-D3(BJ)": 4.82}, "dipole_e_Å": 0.26}, {"state": "the saddle", "is": "a saddle", "energy_eV": 1.83, "lengths_Å": {"H155–S130": 1.37, "H154–Hf73": 1.96, "H154–H155": 1.68, "S130–Hf73": 2.8, "S130–Hf74": 3.1}, "angles_deg": {"H154–H155–S130": 117, "Hf73–S130–H155": 71, "Hf74–S130–H155": 120, "H155–H154–Hf73": 95, "S130–Hf73–H154": 64}, "imaginary_wavenumber_per_cm": 492, "bonded_neighbours_Å": {"Hf73": "H154 1.96, O63 2.00, O76 2.05, O59 2.06, O66 2.20, O67 2.51, S130 2.80", "Hf74": "O51 1.94, O58 2.05, O66 2.06, O72 2.18, O94 2.22, S116 2.75, S130 3.10", "S130": "H155 1.37, C129 1.82, Hf73 2.80, Hf74 3.10", "H154": "Hf73 1.96", "H155": "S130 1.37"}, "bader_charges_e": {"Hf73": 2.58, "Hf74": 2.64, "S130": -0.29, "H154": -0.58, "H155": 0.12}, "gap_eV": {"r²SCAN+rVV10": 3.71, "HSE06-D3(BJ)": 4.6}, "dipole_e_Å": 0.41}, {"state": "the path's end", "is": "a minimum", "energy_eV": 1.66, "lengths_Å": {"H155–S130": 1.34, "H154–Hf73": 1.92, "H154–H155": 2.19, "S130–Hf73": 2.73, "S130–Hf74": 3.51}, "bonded_neighbours_Å": {"Hf73": "H154 1.92, O63 2.01, O76 2.04, O59 2.06, O66 2.24, O67 2.47, S130 2.73", "Hf74": "O51 1.93, O66 2.04, O58 2.06, O72 2.17, O94 2.23, S116 2.72", "S130": "H155 1.34, C129 1.83, Hf73 2.73", "H154": "Hf73 1.92", "H155": "S130 1.34"}, "bader_charges_e": {"Hf73": 2.57, "Hf74": 2.63, "S130": -0.12, "H154": -0.54, "H155": 0.01}, "gap_eV": {"r²SCAN+rVV10": 3.72, "HSE06-D3(BJ)": 4.59}, "dipole_e_Å": 0.4}, {"state": "the surface after the step", "is": "a minimum", "lengths_Å": {"H154–Hf73": 1.91}, "bonded_neighbours_Å": {"Hf73": "H154 1.91, O59 1.96, O63 2.05, O76 2.09, O66 2.20, O67 2.37", "Hf74": "O51 1.94, O66 2.04, O58 2.06, O72 2.17, O94 2.24, S116 2.69", "H154": "Hf73 1.91"}, "bader_charges_e": {"Hf73": 2.58, "Hf74": 2.64, "H154": -0.61}, "gap_eV": {"r²SCAN+rVV10": 3.82, "HSE06-D3(BJ)": 4.7}, "band_edges_from_the_vacuum_eV": {"r²SCAN+rVV10": {"highest_filled": -5.79, "lowest_empty": -1.97}, "HSE06-D3(BJ)": {"highest_filled": -6.28, "lowest_empty": -1.59}}, "dipole_e_Å": 0.12}, {"state": "the leaving gas", "is": "a molecule of C₄H₁₀S", "lengths_Å": {"H155–S130": 1.34}, "bonded_neighbours_Å": {"S130": "H155 1.34, C129 1.82", "H155": "S130 1.34"}, "bader_charges_e": {"S130": 0.0, "H155": -0.06}, "homo_lumo_gap_eV": {"r²SCAN+rVV10": 5.38, "HSE06-D3(BJ)": 5.77}}], "vibrations_at_its_top": {"method": "r²SCAN+rVV10, harmonic, with imaginary wavenumbers written as negative", "moving_atoms": "C4H11S", "zero_point_energy_less_the_reactants_eV": 0.09, "wavenumbers_per_cm": [3117, 3095, 3082, 3059, 3045, 3023, 3014, 3002, 2991, 2395, 1500, 1492, 1483, 1471, 1435, 1398, 1380, 1351, 1331, 1322, 1304, 1238, 1226, 1118, 1097, 1065, 1027, 935, 904, 889, 777, 731, 715, 660, 628, 398, 347, 252, 216, 185, 150, 104, 100, 92, 80, 39, 18, -485]}, "positions_Å": {"the saddle": "O51 3.76 2.78 14.51; O58 4.41 0.15 14.66; O59 6.96 -0.37 13.60; O63 8.83 1.76 14.16; O66 6.44 1.91 15.10; O67 8.22 -2.14 14.94; O72 5.34 3.58 16.84; Hf73 7.97 0.33 15.26; Hf74 4.57 1.75 15.94; O76 9.91 -0.30 15.32; O94 2.83 2.73 16.93; S116 3.34 -0.34 17.24; C126 5.29 -2.49 22.13; C127 5.76 -2.66 20.70; C128 5.88 -1.33 19.96; C129 6.33 -1.54 18.53; S130 6.52 0.03 17.62; H131 5.20 -3.45 22.64; H132 5.98 -1.87 22.71; H133 4.31 -2.00 22.16; H134 5.07 -3.32 20.16; H135 6.73 -3.17 20.68; H136 4.91 -0.81 19.96; H137 6.59 -0.68 20.48; H138 5.60 -2.11 17.95; H139 7.29 -2.06 18.47; H154 8.52 1.46 16.77; H155 7.76 0.51 17.92", "the surface after the step": "O51 3.76 2.77 14.51; O58 4.42 0.16 14.62; O59 6.95 -0.37 13.54; O63 8.83 1.80 14.32; O66 6.45 1.90 15.08; O67 8.21 -2.11 14.90; O72 5.34 3.58 16.82; Hf73 7.86 0.22 15.18; Hf74 4.60 1.75 15.93; O76 9.88 -0.29 15.36; O94 2.85 2.71 16.93; S116 3.53 -0.36 17.22; H154 6.96 0.12 16.86"}}], "rates": {"about": "Rates are by transition-state theory, from each named method's energies on r²SCAN+rVV10's structures, with a value for each temperature. The spread is the range of the methods' logarithms. rev-vdW-DF2 and optB88-vdW are close kin, so their agreement shows little. Gases are ideal, with their translation, rigid rotation, symmetry number and spin. Calculated vibrations are r²SCAN+rVV10's harmonic ones, of the whole molecule and of the surface's light atoms that it engages. A small imaginary one counts as real, and any under 50 cm⁻¹ is raised to that. Every site is taken to cover 0.2 nm², to match the calculated one, to ignore its neighbours and to trap each molecule that strikes it while it's empty. Desorption follows from that by detailed balance. “At once” marks a constant over kT/h, about 10¹³ s⁻¹, where this theory fails and no spread is given. A reaction's rate is how fast an unreacted site is converted for good, if that were its only reaction. A layer's group that leaves as a molecule counts as lost only once it's in the gas. The rate includes the wait for a molecule, so it can't exceed the collisions, and methods that all reach that limit may still differ on the barrier. Tunnelling, other conformers and a weakly bound molecule's free gliding are left out, so the spread isn't the whole error. These are single steps on an ideal face, and not rates of growth.", "celsius": [150, 250, 350, 450], "gas_pressure_Pa": 10, "log10_collisions_with_a_site_per_second": [5.3, 5.2, 5.2, 5.1], "the_whole_molecule": {"vibrations": "calculated", "entropy_of_adsorption_J_per_mol_K_at_250_C_and_1_bar": -71, "desorption": {"log10_rate_constant_per_second": {"r²SCAN+rVV10": ["at once", "at once", "at once", 13.2], "rev-vdW-DF2": ["at once", "at once", "at once", 13.1], "optB88-vdW": ["at once", "at once", 13.1, 13.0], "HSE06-D3(BJ)": ["at once", "at once", "at once", 13.2], "ωB97M-V": ["at once", "at once", 13.0, 13.0], "spread": [null, null, null, 0.2]}}, "log10_share_of_sites_taken_if_it_did_not_react": {"r²SCAN+rVV10": [-8.3, -8.2, -8.1, -8.0], "rev-vdW-DF2": [-8.2, -8.1, -8.1, -8.0], "optB88-vdW": [-8.0, -8.0, -7.9, -7.9], "HSE06-D3(BJ)": [-8.3, -8.2, -8.1, -8.0], "ωB97M-V": [-7.9, -7.9, -7.9, -7.8], "spread": [0.4, 0.3, 0.2, 0.2]}}, "reactions": [{"equation": "C₄H₉S* + H₂ → BuSH + H*", "vibrations": "calculated", "over_its_transition_state_from_the_bound_molecule": {"log10_prefactor_per_second_at_250_C": 10.6, "arrhenius_activation_energy_eV_at_250_C": {"r²SCAN+rVV10": 1.82, "rev-vdW-DF2": 1.81, "optB88-vdW": 1.85, "HSE06-D3(BJ)": 1.8, "ωB97M-V": 1.87}, "log10_rate_constant_per_second": {"r²SCAN+rVV10": [-11.1, -7.0, -4.2, -2.1], "rev-vdW-DF2": [-11.0, -6.9, -4.1, -2.1], "optB88-vdW": [-11.5, -7.2, -4.4, -2.3], "HSE06-D3(BJ)": [-10.9, -6.8, -4.0, -2.0], "ωB97M-V": [-11.7, -7.5, -4.6, -2.5], "spread": [0.8, 0.7, 0.6, 0.5]}}, "log10_reverse_rate_constant_per_second": {"r²SCAN+rVV10": [11.4, 11.7, 11.9, 12.1], "rev-vdW-DF2": [11.6, 11.9, 12.1, 12.2], "optB88-vdW": [11.4, 11.7, 12.0, 12.1], "HSE06-D3(BJ)": [11.4, 11.8, 12.0, 12.1], "ωB97M-V": [11.3, 11.7, 11.9, 12.0], "spread": [0.3, 0.2, 0.2, 0.2]}, "desorption_of_its_by_product": {"log10_rate_constant_per_second": {"r²SCAN+rVV10": [12.4, "at once", "at once", "at once"], "rev-vdW-DF2": ["at once", "at once", "at once", "at once"], "optB88-vdW": [10.9, 12.2, 13.1, "at once"], "HSE06-D3(BJ)": [10.8, 12.1, 13.0, "at once"], "ωB97M-V": [12.6, "at once", "at once", "at once"]}}, "log10_chance_that_a_colliding_molecule_reacts_before_it_leaves": {"r²SCAN+rVV10": [-24.7, -20.4, -17.4, -15.3], "rev-vdW-DF2": [-24.5, -20.2, -17.3, -15.2], "optB88-vdW": [-25.4, -20.6, -17.5, -15.4], "HSE06-D3(BJ)": [-25.2, -20.3, -17.3, -15.2], "ωB97M-V": [-25.0, -20.6, -17.6, -15.5], "spread": [0.9, 0.4, 0.3, 0.3]}, "log10_rate_per_site_per_second": {"r²SCAN+rVV10": [-19.4, -15.2, -12.3, -10.2], "rev-vdW-DF2": [-19.2, -15.0, -12.1, -10.1], "optB88-vdW": [-20.2, -15.3, -12.4, -10.2], "HSE06-D3(BJ)": [-19.9, -15.1, -12.1, -10.0], "ωB97M-V": [-19.7, -15.4, -12.5, -10.3], "spread": [1.0, 0.4, 0.4, 0.3]}}]}, "notes_on_the_results": {"doubts": ["The layer is crowded, in that its weakest molecule gains 0.3 eV less than a lone one in r²SCAN+rVV10. Any one molecule's loss can relieve that, so a fast loss may only thin the layer."]}, "run_times": ["r²SCAN+rVV10 relaxation, with the learned potential PET-MAD choosing the steps, 5 runs (140 to 155 atoms): 97 to 179 s each on 16 vCPUs (AMD EPYC, Intel Xeon).", "r²SCAN+rVV10 single point, with a search for lower electronic states, 8 runs (140 to 155 atoms): 135 to 242 s each on 16 vCPUs (AMD EPYC, Intel Xeon).", "r²SCAN+rVV10 relaxation of a molecule in the DFT code, with the learned potential PET-MAD choosing the steps, 2 runs (2 to 15 atoms): 13 to 28 s each on 8 vCPUs (AMD EPYC).", "r²SCAN+rVV10 single point of a molecule in the DFT code, with a search for lower electronic states, 2 runs (2 to 15 atoms): 18 to 31 s each on 8 vCPUs (AMD EPYC).", "search for the step's paths with the learned potential PET-MAD and D3(BJ) (155 atoms): 4,229 s on 32 vCPUs (AMD EPYC).", "r²SCAN+rVV10 search for saddles and their ends in the DFT code, with the learned potential PET-MAD choosing the steps (155 atoms): 1,059 s on 16 vCPUs (AMD EPYC).", "anneals by molecular dynamics, and relaxations with a learned potential, and not DFT (140 atoms): 64 s on one shared H100.", "rev-vdW-DF2 single point of a molecule in the DFT code, with a search for lower electronic states, 2 runs (2 to 15 atoms): 10 to 24 s each on 8 vCPUs (AMD EPYC).", "optB88-vdW single point of a molecule in the DFT code, with a search for lower electronic states, 2 runs (2 to 15 atoms): 10 to 33 s each on 8 vCPUs (AMD EPYC).", "HSE06-D3(BJ) single point of a molecule in the DFT code, with a search for lower electronic states, 2 runs (2 to 15 atoms): 9 to 46 s each on 8 vCPUs (AMD EPYC, Intel Xeon).", "ωB97M-V single point of a molecule in the DFT code, with a search for lower electronic states, 2 runs (2 to 15 atoms): 25 to 131 s each on 8 vCPUs (AMD EPYC, Intel Xeon).", "rev-vdW-DF2 single point, with a search for lower electronic states (153 atoms): 107 s on 16 vCPUs (AMD EPYC).", "optB88-vdW single point, with a search for lower electronic states (153 atoms): 91 s on 16 vCPUs (AMD EPYC).", "HSE06-D3(BJ) single point, with a search for lower electronic states (153 atoms): 27 s on one H200.", "ωB97M-V single point, with a search for lower electronic states (153 atoms): 58 s on one H200.", "rev-vdW-DF2 single points on 4 structures in the DFT code, with a search for lower electronic states (155 atoms): 311 s on 16 vCPUs (AMD EPYC).", "optB88-vdW single points on 4 structures in the DFT code, with a search for lower electronic states (155 atoms): 407 s on 16 vCPUs (AMD EPYC).", "HSE06-D3(BJ) single points on 4 structures in the DFT code, with a search for lower electronic states (155 atoms): 81 s on one H200.", "ωB97M-V single points on 4 structures in the DFT code, with a search for lower electronic states (155 atoms): 234 s on one H200.", "r²SCAN+rVV10 force constants by finite differences in the DFT code, 7 runs (140 to 155 atoms): 131 to 1,646 s each on 16 vCPUs (AMD EPYC, Intel Xeon).", "r²SCAN+rVV10 force constants by finite differences in the DFT code, 2 runs (2 to 15 atoms): 25 to 652 s each on 8 vCPUs (AMD EPYC)."]}